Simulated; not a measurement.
{"series": "on several surfaces: first Ti(NMe₂)₄ binds at X–H and loses NMe₂ as HNMe₂; and in this step H₂O replaces the grafted group's NMe₂ with OH, releasing HNMe₂", "what_changes": "the surface", "about": "These values are gathered from the members' own records, and the series may have further members that aren't given here. A pair of members is compared in the methods that have both. The methods disagree on it if two put it in opposite orders, each by more than any stated margin, and it's otherwise too close to tell if one is within that margin. Signs are counted likewise. A percentage is null where the mean size is within the margin. Agreement between methods doesn't show that they're right.", "quantities": [{"quantity": "the barrier from the lowest earlier minimum on the surface to the saddle, in eV", "methods_and_checks": ["Plane-wave PAW DFT on slabs in the DFT code, with no zero-point terms. A learned potential proposed the structures, r²SCAN+rVV10 converged them, and any other method is a single point on those. This sort of step missed our check against measurements. Against 4 measured apparent activation energies, of silanes with silica's OH and of water with Al–CH₃, with zero-point terms added, r²SCAN+rVV10 was off by 0.27 eV on average (31% of their mean size), and too low in 2. On the same structures the error was 0.26 eV (30%) in HSE06-D3(BJ), 0.28 eV (33%) in rev-vdW-DF2, 0.48 eV (56%) in RPBE. Of 5 differences over 0.3 eV between those cases, r²SCAN+rVV10 had the right sign in 3, and was off by 0.45 eV (55%) on average. One reference was measured in supercritical CO₂, and one is our slope through two measured rates. No barrier of a metal precursor, or on a nitride, was checked. As a rough test of energies, one molecule's ligand exchanges in r²SCAN+rVV10 released this share of a whole cycle's measured heat, which includes the film's condensation: 72% for Al₂O₃. RPBE has no dispersion term, so can put a state that dispersion binds, as it does a large adsorbed molecule, far too high. The methods' agreement is therefore also counted without it."], "members": [{"member": "amorphous InGaZnO₄ with 6.9 OH per nm²", "note": "Its own record lists a doubt. Its largest rise ends at a product far above its lowest. It lies at whichever site of one amorphous patch its own search chose, so a difference from another member can be that of their sites.", "r²SCAN+rVV10": 0.71, "HSE06-D3(BJ)": 0.83, "rev-vdW-DF2": 0.75, "RPBE": 0.82}, {"member": "amorphous Ta₂O₅ with 4.7 OH per nm²", "note": "Its own record lists a doubt. Its largest rise ends at a product far above its lowest. It lies at whichever site of one amorphous patch its own search chose, so a difference from another member can be that of their sites.", "r²SCAN+rVV10": 0.56, "HSE06-D3(BJ)": 0.4, "rev-vdW-DF2": 0.36, "RPBE": 0.02, "ωB97M-V": 0.53}, {"member": "hydroxylated anatase TiO₂(001), with 4.7 terminal OH per nm²", "note": "Its value was withheld."}, {"member": "hydroxylated hexagonal La₂O₃(0001), with 10.0 OH per nm²", "note": "Its own record lists a doubt. It counts from the gas bound at another site.", "r²SCAN+rVV10": 0.17, "HSE06-D3(BJ)": 0.15, "rev-vdW-DF2": 0.09, "RPBE": 0.18, "ωB97M-V": 0.26}], "agreement": {"margin": 0.03, "all methods but RPBE": {"on_each_member's_sign": {"agree": 3, "disagree": 0}, "on_each_pair's_order": {"agree": 3, "disagree": 0}}, "all methods": {"on_each_member's_sign": {"agree": 2, "disagree": 0, "too_close_to_tell": 1}, "on_each_pair's_order": {"agree": 2, "disagree": 1}}, "HSE06-D3(BJ) against r²SCAN+rVV10": {"on_each_member's_sign": {"agree": 3, "disagree": 0}, "on_each_pair's_order": {"agree": 3, "disagree": 0}, "mean_difference": -0.02, "mean_absolute_difference_as_percent_of_the_mean_size": 20.8, "mean_absolute_difference_in_changes_between_members_as_percent_of_their_mean_size": 51.9}, "rev-vdW-DF2 against r²SCAN+rVV10": {"on_each_member's_sign": {"agree": 3, "disagree": 0}, "on_each_pair's_order": {"agree": 3, "disagree": 0}, "mean_difference": -0.08, "mean_absolute_difference_as_percent_of_the_mean_size": 22.2, "mean_absolute_difference_in_changes_between_members_as_percent_of_their_mean_size": 44.4}, "ωB97M-V against r²SCAN+rVV10": {"on_each_member's_sign": {"agree": 2, "disagree": 0}, "on_each_pair's_order": {"agree": 1, "disagree": 0}, "mean_difference": 0.03, "mean_absolute_difference_as_percent_of_the_mean_size": 16.4, "mean_absolute_difference_in_changes_between_members_as_percent_of_their_mean_size": 30.8}, "RPBE against r²SCAN+rVV10": {"on_each_member's_sign": {"agree": 2, "disagree": 0, "too_close_to_tell": 1}, "on_each_pair's_order": {"agree": 2, "disagree": 1}, "mean_difference": -0.14, "mean_absolute_difference_as_percent_of_the_mean_size": 45.8, "mean_absolute_difference_in_changes_between_members_as_percent_of_their_mean_size": 120.4}}}, {"quantity": "the largest rise on the whole way from the reactants to the products, any desorption included, in eV", "methods_and_checks": ["Plane-wave PAW DFT on slabs in the DFT code, with no zero-point terms. A learned potential proposed the structures, r²SCAN+rVV10 converged them, and any other method is a single point on those. This sort of step missed our check against measurements. Against 4 measured apparent activation energies, of silanes with silica's OH and of water with Al–CH₃, with zero-point terms added, r²SCAN+rVV10 was off by 0.27 eV on average (31% of their mean size), and too low in 2. On the same structures the error was 0.26 eV (30%) in HSE06-D3(BJ), 0.28 eV (33%) in rev-vdW-DF2, 0.48 eV (56%) in RPBE. Of 5 differences over 0.3 eV between those cases, r²SCAN+rVV10 had the right sign in 3, and was off by 0.45 eV (55%) on average. One reference was measured in supercritical CO₂, and one is our slope through two measured rates. No barrier of a metal precursor, or on a nitride, was checked. As a rough test of energies, one molecule's ligand exchanges in r²SCAN+rVV10 released this share of a whole cycle's measured heat, which includes the film's condensation: 72% for Al₂O₃. RPBE has no dispersion term, so can put a state that dispersion binds, as it does a large adsorbed molecule, far too high. The methods' agreement is therefore also counted without it."], "members": [{"member": "amorphous InGaZnO₄ with 6.9 OH per nm²", "note": "Its own record lists a doubt. Its largest rise ends at a product far above its lowest. It lies at whichever site of one amorphous patch its own search chose, so a difference from another member can be that of their sites.", "r²SCAN+rVV10": 1.06, "HSE06-D3(BJ)": 1.01, "rev-vdW-DF2": 0.87, "RPBE": 0.82}, {"member": "amorphous Ta₂O₅ with 4.7 OH per nm²", "note": "Its own record lists a doubt. Its largest rise ends at a product far above its lowest. It lies at whichever site of one amorphous patch its own search chose, so a difference from another member can be that of their sites.", "r²SCAN+rVV10": 0.74, "HSE06-D3(BJ)": 0.63, "rev-vdW-DF2": 0.62, "RPBE": 0.02, "ωB97M-V": 0.69}, {"member": "hydroxylated anatase TiO₂(001), with 4.7 terminal OH per nm²", "note": "Its own record lists a doubt. It counts from a metastable form of the surface, which other members may not.", "r²SCAN+rVV10": 0.73}, {"member": "hydroxylated hexagonal La₂O₃(0001), with 10.0 OH per nm²", "note": "Its own record lists a doubt.", "r²SCAN+rVV10": 0.23, "HSE06-D3(BJ)": 0.2, "rev-vdW-DF2": 0.14, "RPBE": 0.18, "ωB97M-V": 0.26}], "agreement": {"margin": 0.03, "all methods but RPBE": {"on_each_member's_sign": {"agree": 3, "disagree": 0}, "on_each_pair's_order": {"agree": 3, "disagree": 0}}, "all methods": {"on_each_member's_sign": {"agree": 2, "disagree": 0, "too_close_to_tell": 1}, "on_each_pair's_order": {"agree": 2, "disagree": 1}}, "HSE06-D3(BJ) against r²SCAN+rVV10": {"on_each_member's_sign": {"agree": 3, "disagree": 0}, "on_each_pair's_order": {"agree": 3, "disagree": 0}, "mean_difference": -0.0633, "mean_absolute_difference_as_percent_of_the_mean_size": 9.4, "mean_absolute_difference_in_changes_between_members_as_percent_of_their_mean_size": 9.6}, "rev-vdW-DF2 against r²SCAN+rVV10": {"on_each_member's_sign": {"agree": 3, "disagree": 0}, "on_each_pair's_order": {"agree": 3, "disagree": 0}, "mean_difference": -0.133, "mean_absolute_difference_as_percent_of_the_mean_size": 19.7, "mean_absolute_difference_in_changes_between_members_as_percent_of_their_mean_size": 12.0}, "ωB97M-V against r²SCAN+rVV10": {"on_each_member's_sign": {"agree": 2, "disagree": 0}, "on_each_pair's_order": {"agree": 1, "disagree": 0}, "mean_difference": -0.01, "mean_absolute_difference_as_percent_of_the_mean_size": 8.2, "mean_absolute_difference_in_changes_between_members_as_percent_of_their_mean_size": 15.7}, "RPBE against r²SCAN+rVV10": {"on_each_member's_sign": {"agree": 2, "disagree": 0, "too_close_to_tell": 1}, "on_each_pair's_order": {"agree": 2, "disagree": 1}, "mean_difference": -0.337, "mean_absolute_difference_as_percent_of_the_mean_size": 49.8, "mean_absolute_difference_in_changes_between_members_as_percent_of_their_mean_size": 80.7}}}, {"quantity": "the saddle's energy from the gas, in eV", "methods_and_checks": ["Plane-wave PAW DFT on slabs in the DFT code, with no zero-point terms. A learned potential proposed the structures, r²SCAN+rVV10 converged them, and any other method is a single point on those. This sort of step missed our check against measurements. Against 4 measured apparent activation energies, of silanes with silica's OH and of water with Al–CH₃, with zero-point terms added, r²SCAN+rVV10 was off by 0.27 eV on average (31% of their mean size), and too low in 2. On the same structures the error was 0.26 eV (30%) in HSE06-D3(BJ), 0.28 eV (33%) in rev-vdW-DF2, 0.48 eV (56%) in RPBE. Of 5 differences over 0.3 eV between those cases, r²SCAN+rVV10 had the right sign in 3, and was off by 0.45 eV (55%) on average. One reference was measured in supercritical CO₂, and one is our slope through two measured rates. No barrier of a metal precursor, or on a nitride, was checked. As a rough test of energies, one molecule's ligand exchanges in r²SCAN+rVV10 released this share of a whole cycle's measured heat, which includes the film's condensation: 72% for Al₂O₃. RPBE has no dispersion term, so can put a state that dispersion binds, as it does a large adsorbed molecule, far too high. The methods' agreement is therefore also counted without it."], "members": [{"member": "amorphous InGaZnO₄ with 6.9 OH per nm²", "note": "Its own record lists a doubt. Its largest rise ends at a product far above its lowest. It lies at whichever site of one amorphous patch its own search chose, so a difference from another member can be that of their sites.", "r²SCAN+rVV10": -0.3, "HSE06-D3(BJ)": -0.14, "rev-vdW-DF2": -0.17, "RPBE": 0.46}, {"member": "amorphous Ta₂O₅ with 4.7 OH per nm²", "note": "Its value was withheld."}, {"member": "hydroxylated anatase TiO₂(001), with 4.7 terminal OH per nm²", "note": "Its value was withheld."}, {"member": "hydroxylated hexagonal La₂O₃(0001), with 10.0 OH per nm²", "note": "Its own record lists a doubt.", "r²SCAN+rVV10": -0.57, "HSE06-D3(BJ)": -0.48, "rev-vdW-DF2": -0.5, "RPBE": 0.05, "ωB97M-V": -0.42}], "agreement": {"margin": 0.03, "all methods but RPBE": {"on_each_member's_sign": {"agree": 2, "disagree": 0}, "on_each_pair's_order": {"agree": 1, "disagree": 0}}, "all methods": {"on_each_member's_sign": {"agree": 0, "disagree": 2}, "on_each_pair's_order": {"agree": 1, "disagree": 0}}, "HSE06-D3(BJ) against r²SCAN+rVV10": {"on_each_member's_sign": {"agree": 2, "disagree": 0}, "on_each_pair's_order": {"agree": 1, "disagree": 0}, "mean_difference": 0.125, "mean_absolute_difference_as_percent_of_the_mean_size": 28.7, "mean_absolute_difference_in_changes_between_members_as_percent_of_their_mean_size": 25.9}, "rev-vdW-DF2 against r²SCAN+rVV10": {"on_each_member's_sign": {"agree": 2, "disagree": 0}, "on_each_pair's_order": {"agree": 1, "disagree": 0}, "mean_difference": 0.1, "mean_absolute_difference_as_percent_of_the_mean_size": 23.0, "mean_absolute_difference_in_changes_between_members_as_percent_of_their_mean_size": 22.2}, "RPBE against r²SCAN+rVV10": {"on_each_member's_sign": {"agree": 0, "disagree": 2}, "on_each_pair's_order": {"agree": 1, "disagree": 0}, "mean_difference": 0.69, "mean_absolute_difference_as_percent_of_the_mean_size": 158.6, "mean_absolute_difference_in_changes_between_members_as_percent_of_their_mean_size": 51.9}}}, {"quantity": "the adsorption energy, in eV", "methods_and_checks": ["Plane-wave PAW DFT on slabs in the DFT code, with no zero-point terms. A learned potential proposed the structures, r²SCAN+rVV10 converged them, and any other method is a single point on those. This sort of step missed our check against measurements. Against 4 measured apparent activation energies, of silanes with silica's OH and of water with Al–CH₃, with zero-point terms added, r²SCAN+rVV10 was off by 0.27 eV on average (31% of their mean size), and too low in 2. On the same structures the error was 0.26 eV (30%) in HSE06-D3(BJ), 0.28 eV (33%) in rev-vdW-DF2, 0.48 eV (56%) in RPBE. Of 5 differences over 0.3 eV between those cases, r²SCAN+rVV10 had the right sign in 3, and was off by 0.45 eV (55%) on average. One reference was measured in supercritical CO₂, and one is our slope through two measured rates. No barrier of a metal precursor, or on a nitride, was checked. As a rough test of energies, one molecule's ligand exchanges in r²SCAN+rVV10 released this share of a whole cycle's measured heat, which includes the film's condensation: 72% for Al₂O₃. RPBE has no dispersion term, so can put a state that dispersion binds, as it does a large adsorbed molecule, far too high. The methods' agreement is therefore also counted without it."], "members": [{"member": "amorphous InGaZnO₄ with 6.9 OH per nm²", "note": "Its own record lists a doubt. Its largest rise ends at a product far above its lowest. It lies at whichever site of one amorphous patch its own search chose, so a difference from another member can be that of their sites.", "r²SCAN+rVV10": -1.02, "HSE06-D3(BJ)": -0.97, "rev-vdW-DF2": -0.92, "RPBE": -0.36}, {"member": "amorphous Ta₂O₅ with 4.7 OH per nm²", "note": "Its own record lists a doubt. Its largest rise ends at a product far above its lowest. It lies at whichever site of one amorphous patch its own search chose, so a difference from another member can be that of their sites.", "r²SCAN+rVV10": -0.88, "HSE06-D3(BJ)": -0.84, "rev-vdW-DF2": -0.81, "RPBE": -0.43, "ωB97M-V": -0.77}, {"member": "hydroxylated anatase TiO₂(001), with 4.7 terminal OH per nm²", "note": "Its own record lists a doubt. It counts from a metastable form of the surface, which other members may not.", "r²SCAN+rVV10": -0.7, "HSE06-D3(BJ)": -0.68, "rev-vdW-DF2": -0.63, "RPBE": -0.28}, {"member": "hydroxylated hexagonal La₂O₃(0001), with 10.0 OH per nm²", "note": "Its own record lists a doubt.", "r²SCAN+rVV10": -0.74, "HSE06-D3(BJ)": -0.63, "rev-vdW-DF2": -0.57, "RPBE": -0.03, "ωB97M-V": -0.68}], "agreement": {"margin": 0.03, "all methods but RPBE": {"on_each_member's_sign": {"agree": 4, "disagree": 0}, "on_each_pair's_order": {"agree": 5, "disagree": 1}}, "all methods": {"on_each_member's_sign": {"agree": 3, "disagree": 0, "too_close_to_tell": 1}, "on_each_pair's_order": {"agree": 4, "disagree": 2}}, "HSE06-D3(BJ) against r²SCAN+rVV10": {"on_each_member's_sign": {"agree": 4, "disagree": 0}, "on_each_pair's_order": {"agree": 5, "disagree": 1}, "mean_difference": 0.055, "mean_absolute_difference_as_percent_of_the_mean_size": 6.6, "mean_absolute_difference_in_changes_between_members_as_percent_of_their_mean_size": 25.5}, "rev-vdW-DF2 against r²SCAN+rVV10": {"on_each_member's_sign": {"agree": 4, "disagree": 0}, "on_each_pair's_order": {"agree": 5, "disagree": 1}, "mean_difference": 0.102, "mean_absolute_difference_as_percent_of_the_mean_size": 12.3, "mean_absolute_difference_in_changes_between_members_as_percent_of_their_mean_size": 30.0}, "ωB97M-V against r²SCAN+rVV10": {"on_each_member's_sign": {"agree": 2, "disagree": 0}, "on_each_pair's_order": {"agree": 1, "disagree": 0}, "mean_difference": 0.085, "mean_absolute_difference_as_percent_of_the_mean_size": 10.5, "mean_absolute_difference_in_changes_between_members_as_percent_of_their_mean_size": 35.7}, "RPBE against r²SCAN+rVV10": {"on_each_member's_sign": {"agree": 3, "disagree": 0, "too_close_to_tell": 1}, "on_each_pair's_order": {"agree": 4, "disagree": 2}, "mean_difference": 0.56, "mean_absolute_difference_as_percent_of_the_mean_size": 67.1, "mean_absolute_difference_in_changes_between_members_as_percent_of_their_mean_size": 98.2}}}, {"quantity": "the reaction energy, in eV", "methods_and_checks": ["Plane-wave PAW DFT on slabs in the DFT code, with no zero-point terms. A learned potential proposed the structures, r²SCAN+rVV10 converged them, and any other method is a single point on those. This sort of step missed our check against measurements. Against 4 measured apparent activation energies, of silanes with silica's OH and of water with Al–CH₃, with zero-point terms added, r²SCAN+rVV10 was off by 0.27 eV on average (31% of their mean size), and too low in 2. On the same structures the error was 0.26 eV (30%) in HSE06-D3(BJ), 0.28 eV (33%) in rev-vdW-DF2, 0.48 eV (56%) in RPBE. Of 5 differences over 0.3 eV between those cases, r²SCAN+rVV10 had the right sign in 3, and was off by 0.45 eV (55%) on average. One reference was measured in supercritical CO₂, and one is our slope through two measured rates. No barrier of a metal precursor, or on a nitride, was checked. As a rough test of energies, one molecule's ligand exchanges in r²SCAN+rVV10 released this share of a whole cycle's measured heat, which includes the film's condensation: 72% for Al₂O₃. RPBE has no dispersion term, so can put a state that dispersion binds, as it does a large adsorbed molecule, far too high. The methods' agreement is therefore also counted without it."], "members": [{"member": "amorphous InGaZnO₄ with 6.9 OH per nm²", "note": "Its own record lists a doubt. Its largest rise ends at a product far above its lowest. It lies at whichever site of one amorphous patch its own search chose, so a difference from another member can be that of their sites.", "r²SCAN+rVV10": -0.64, "HSE06-D3(BJ)": -0.56, "rev-vdW-DF2": -0.59, "RPBE": -0.84}, {"member": "amorphous Ta₂O₅ with 4.7 OH per nm²", "note": "Its own record lists a doubt. In RPBE another of its products lies lower. Its largest rise ends at a product far above its lowest. It lies at whichever site of one amorphous patch its own search chose, so a difference from another member can be that of their sites.", "r²SCAN+rVV10": -1.16, "HSE06-D3(BJ)": -1.26, "rev-vdW-DF2": -1.1, "RPBE": -1.23, "ωB97M-V": -1.3}, {"member": "hydroxylated anatase TiO₂(001), with 4.7 terminal OH per nm²", "note": "Its own record lists a doubt. It counts from a metastable form of the surface, which other members may not. In RPBE another of its products lies lower.", "r²SCAN+rVV10": -0.69, "HSE06-D3(BJ)": -0.56, "rev-vdW-DF2": -0.57, "RPBE": -0.74}, {"member": "hydroxylated hexagonal La₂O₃(0001), with 10.0 OH per nm²", "note": "Its own record lists a doubt.", "r²SCAN+rVV10": -0.73, "HSE06-D3(BJ)": -0.62, "rev-vdW-DF2": -0.69, "RPBE": -1.2, "ωB97M-V": -0.71}], "agreement": {"margin": 0.03, "all methods but RPBE": {"on_each_member's_sign": {"agree": 4, "disagree": 0}, "on_each_pair's_order": {"agree": 5, "disagree": 0, "too_close_to_tell": 1}}, "all methods": {"on_each_member's_sign": {"agree": 4, "disagree": 0}, "on_each_pair's_order": {"agree": 4, "disagree": 1, "too_close_to_tell": 1}}, "HSE06-D3(BJ) against r²SCAN+rVV10": {"on_each_member's_sign": {"agree": 4, "disagree": 0}, "on_each_pair's_order": {"agree": 5, "disagree": 0, "too_close_to_tell": 1}, "mean_difference": 0.055, "mean_absolute_difference_as_percent_of_the_mean_size": 13.0, "mean_absolute_difference_in_changes_between_members_as_percent_of_their_mean_size": 45.0}, "rev-vdW-DF2 against r²SCAN+rVV10": {"on_each_member's_sign": {"agree": 4, "disagree": 0}, "on_each_pair's_order": {"agree": 5, "disagree": 0, "too_close_to_tell": 1}, "mean_difference": 0.0675, "mean_absolute_difference_as_percent_of_the_mean_size": 8.4, "mean_absolute_difference_in_changes_between_members_as_percent_of_their_mean_size": 15.6}, "ωB97M-V against r²SCAN+rVV10": {"on_each_member's_sign": {"agree": 2, "disagree": 0}, "on_each_pair's_order": {"agree": 1, "disagree": 0}, "mean_difference": -0.06, "mean_absolute_difference_as_percent_of_the_mean_size": 8.5, "mean_absolute_difference_in_changes_between_members_as_percent_of_their_mean_size": 37.2}, "RPBE against r²SCAN+rVV10": {"on_each_member's_sign": {"agree": 4, "disagree": 0}, "on_each_pair's_order": {"agree": 4, "disagree": 1, "too_close_to_tell": 1}, "mean_difference": -0.198, "mean_absolute_difference_as_percent_of_the_mean_size": 24.5, "mean_absolute_difference_in_changes_between_members_as_percent_of_their_mean_size": 86.9}}}]}